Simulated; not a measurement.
{"formula": "YOF", "space_group": "R-3m", "property": "point defect", "of": {"defect": "interstitial Fe"}, "method": {"name": "DD-RSH-CAM supercell at one k-point, with the atoms relaxed from where r²SCAN left them after a search in PBEsol, and corrected for its size, with r²SCAN's changes of energy in a larger supercell of 132 atoms", "program": "VASP 6.6.1, with our DFT code for the band gap and the permittivities, and pydefect 0.10.1 for the correction", "known_error": "Only four levels of V to Ni in semiconductors were checked, which were 0.5 eV from measured ones on average and up to 1.2; those tests had no larger supercell and no relaxation in the hybrid. This method failed a later check on impurities of many sorts, though it would have passed without the cases in Ge. It missed 6 of 24 measured levels, and we allowed at most a fifth. With each missed one put at a band edge, it was off by 19% of the gap on average, and a guess of mid-gap by 28%. That leaves out 82 more, which it hadn't settled or hadn't been run for. Of the 17 in hosts other than Ge it missed 3, and was off by 14%, against that guess's 25%."}, "notes": ["Charges from +4 to 0 were calculated, in a supercell of 66 atoms whose images lie 10.0 Å apart. There, at one mean-value k-point, away from Γ, VASP relaxed 26 defect structures with PBEsol, and then, with r²SCAN, the best at each charge that the defect held. A relaxation stops, often at its first step in the second functional, once it is predicted to gain under 4 meV more in the first or 8 meV in the second, and that gain is counted. One that runs out of steps may have up to 50 meV left. The size correction (after Kumagai and Oba) uses a static permittivity of 11.7 to 12.5 by axis.", "No charge more positive than +4 was calculated, though it may reach one, so a level may be missing. Only its likeliest places were calculated, so a lower one may have been missed. Only the nearest neighbours are listed, so longer bonds may be left out.", "In our tests on nine oxides of Zn, Cd or main-group metals, DD-RSH-CAM's gap was always wider than the measured one, by 0.7 eV on average. So this gap may be too wide, and levels may lie nearer one edge or both than is given.", "The remaining notes are on the crystal's structure and ground state.", "The gap in r²SCAN is typically 20 to 30% too narrow, by our tests."], "caution": "Some of these results are doubtful; see the notes after them.", "structure": {"cell": {"a": 3.797, "c": 18.905}, "sites": [["Y", "6c", 0, 0, 0.2415], ["O", "6c", 0, 0, 0.1213], ["F", "6c", 0, 0, 0.3696]], "relaxed_in": "r²SCAN", "starting_structure": "a measured one from the Crystallography Open Database"}, "values": {"host_band_gap_eV": 8.54, "stable_charges": [4, 2, 1, 0], "further_charges_may_be_stable": true, "transition_levels": [{"charges": "+4/+2", "above_valence_band_eV": 2.07, "below_conduction_band_eV": 6.46}, {"charges": "+2/+1", "above_valence_band_eV": 5.14, "below_conduction_band_eV": 3.4}, {"charges": "+1/0", "above_valence_band_eV": 7.51, "below_conduction_band_eV": 1.03}], "capture_of_a_carrier": {"charge_before": 1, "captures": "hole", "zero_phonon_line_eV": 5.14, "relaxation_energy_eV": 1.17, "mean_phonon_energy_meV": 59, "huang_rhys_factor": 19.7, "classical_barrier_to_nonradiative_capture_eV": 3.38, "emission_peak_if_radiative_eV": 3.97, "emission_width_at_300_K_eV": 0.68}}, "ground_state": {"method": "r²SCAN", "program": "our DFT code", "energy_above_hull_meV_per_atom": 0, "magnetic_order": "none"}, "notes_on_the_results": {"notes": ["VASP then relaxed the perfect cell and five of the defect's structures in DD-RSH-CAM, on the same lattice. The perfect cell's atoms moved by up to 0.02 Å, which gained 0.03 eV, and the defect's structures were given the same moves beforehand. The valence-band top is the perfect cell's highest level, moved by r²SCAN's step from its k-point to the true top, and the gap of 8.5 eV is DD-RSH-CAM's by our DFT code. DD-RSH-CAM's share of exact exchange falls from 100% at short range to 31% at long range, which is the inverse of the crystal's electronic permittivity, and is half way between at 0.3 Å.", "With r²SCAN, VASP also relaxed the states that are stable or nearly so in a larger supercell, of 132 atoms whose images lie 12.8 Å apart, and corrected them likewise. That changed their energies by −0.26 eV at +4, −0.14 eV at +3, −0.07 eV at +2, −0.02 eV at +1 and +0.01 eV at 0. DD-RSH-CAM wasn't run in that cell, and its energies at those charges are given the same changes. A still larger cell might move a level by up to as much again, either way.", "As the Fermi level rises through the gap, the defect's charge goes from +4 to +2, then +1, then 0. (+4/+2) lies 2.07 eV above the valence-band top and 6.46 eV below the conduction-band bottom. It takes more than one electron at once (negative U), and there the charge +3 lies 1.34 eV higher. (+2/+1) lies 5.14 eV above the valence-band top and 3.40 eV below the conduction-band bottom. (+1/0) lies 7.51 eV above the valence-band top and 1.03 eV below the conduction-band bottom. No negative state was found to be stable in the gap.", "Counting from the valence-band top, the study from r²SCAN's energies, in HSE06's gap of 6.6 eV, has (+4/+3) at 0.97 eV; (+3/+2) at 1.59 eV; (+2/+1) at 2.67 eV; (+1/0) at 5.45 eV. That puts (+4/+3) 5.67 eV, (+3/+2) 5.06 eV, (+2/+1) 3.97 eV and (+1/0) 1.19 eV below HSE06's conduction-band bottom.", "At a charge of +2, with four unpaired electrons and 93% of the atoms' spin on one Fe, it has 6 O at 2.18 to 2.24 Å and 2 F at 2.55 Å. At a charge of +1, with three unpaired electrons and 89% of the atoms' spin on one Fe, it has 6 O at 2.29 Å, 2 F at 2.50 Å and 6 Y at 2.73 Å. At a charge of 0, with two unpaired electrons and 78% of the atoms' spin on one Fe, it has 6 O at 2.18 to 2.54 Å, 1 F at 2.30 Å and 2 Y at 2.66 Å. At a charge of +4, with four unpaired electrons and 78% of the atoms' spin on one Fe, it has 5 O at 1.93 to 2.23 Å.", "The defect's own relaxation in DD-RSH-CAM gained 0.71 eV at +4, 0.11 eV at +3, 0.02 eV at +2, 0.02 eV at +1 and 0.43 eV at 0.", "At a charge of +1 the defect can capture a hole from the valence-band top, which frees 5.14 eV. The atoms then move, by 2.0 amu^½ Å in mass-weighted distance, and give 1.17 eV to phonons, so the emission peaks at 3.97 eV. Of that relaxation, 0.46 eV is the correction for the cell's size, mostly for the ions' polarisation beyond it. The motion and its forces are only those within the cell. By the forces that set off that motion, the phonons' mean energy is 59 meV, and so the Huang–Rhys factor is 20. That makes the band 0.62 eV wide at half its height in the cold, and 0.68 eV at 300 K. The two states' parabolas cross 3.4 eV up, which is the classical barrier to capture without light. Any error in DD-RSH-CAM's gap passes into these energies. Stiff modes rule the phonons' mean energy, so the Huang–Rhys factor is a lower bound. This isn't the light of a transition within Fe's own d or f shells, which wasn't calculated. This hybrid's light wasn't checked against measurement.", "Where Fe has a partly filled d or f shell, its levels are less sure, since its starting structures and spins come from semilocal functionals, and a hybrid too can misplace such a shell. No run was made at a negative charge, since the search stops where PBEsol shows no level of the defect's own for more electrons, so such a state isn't ruled out.", "In r²SCAN another spin lay about as low at a charge of +3. The hybrid may not have been run with that spin, so such a charge may be more stable than it seems here.", "The functionals r²SCAN, HSE06 and DD-RSH-CAM agree that this defect can turn positive (a donor level), but not on its charges: in r²SCAN and HSE06 it is stable at a charge of +4, +3, +2, +1 and 0; in DD-RSH-CAM at +4, +2, +1 and 0. A level counts here however deep it is, and needn't dope the crystal. Further charges may be stable in each. Of the levels that can be compared, (+2/+1) differs most: r²SCAN, HSE06 and DD-RSH-CAM put it 40%, 44% and 60% of the way up their gaps, and differ by 20% of the gap. These results aren't independent: each hybrid starts from r²SCAN's structures and spins and tries no other charge, and r²SCAN takes HSE06's band edges.", "Across a series of dopants between the atoms in this crystal, r²SCAN, HSE06 and DD-RSH-CAM mostly agree on the trend of the levels that all three give as values. Among 5 dopants, 20 pairs of those levels have the same charges and lie at least 5% of the gap apart in some functional, and all three put 18 of these pairs in the same order. That leaves out any level that one of them doesn't settle, on which they may agree less. On whether a dopant can turn positive, negative, both or neither anywhere in the gap, they agree for 5 of the 5 whose stable charges all three give."]}, "run_times": {"this_property": ["Our DFT code, r²SCAN DFPT permittivity and Born charges with their ground state (6 atoms, 108 k-points, further k-points of its own for the field's response): 13 s on 4 vCPUs (Intel Xeon Platinum 8375C).", "Our DFT code, RPA@r²SCAN dielectric matrix at one q-point with its ground state (6 atoms, 4 k-points, 706 empty bands, 150 eV screening cutoff): 6 s on 4 vCPUs (Intel Xeon).", "Our DFT code, DD-RSH-CAM single point (6 atoms, 64 k-points): 18 s on 16 vCPUs (AMD EPYC).", "Our DFT code, DD-RSH-CAM's screened stand-in single point with band energies (6 atoms, 64 k-points, bands at 4 k-points): 10 s on 16 vCPUs (AMD EPYC).", "Our DFT code, r²SCAN single point (6 atoms, 108 k-points): 3 s on 4 vCPUs (AMD EPYC).", "Our DFT code, HSE06 single point with band energies (6 atoms, 64 k-points, bands at 4 k-points): 24 s on 16 vCPUs (Intel Xeon).", "Our DFT code, r²SCAN single point with band energies (6 atoms, 256 k-points, bands at 4 k-points): 3 s on 4 vCPUs (AMD EPYC).", "Our DFT code, r²SCAN DFPT Γ-point phonons, permittivity and Born charges with their ground state (6 atoms, 108 k-points, further k-points of its own for the field's response): 9 s on 4 vCPUs (AMD EPYC).", "pydefect, finite-size charge corrections, 39 runs: 2 to 3 s each on 4 vCPUs, summing to 88 s.", "Its runs, timed or not, include those on the perfect crystal, and the semilocal search for the defect's structures."]}}